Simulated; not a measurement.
{"material": "CuZn(110) on Sr-ended SrHfO₃(101) (orthorhombic perovskite structure)", "family": "metal films on oxides and halides", "design": {"metal": "CuZn(110)", "substrate": "SrHfO3(101):Sr"}, "interface": "CuZn(110) on Sr-ended SrHfO₃(101) (orthorhombic perovskite structure)", "metal_structure": "caesium chloride", "model": "A clean film on a clean face, at 0 K. It is strained to a common cell with at least six of its atoms to a layer, and never to a smaller one or a multiple of that, even where the two lattices match, so it usually meets the face at many different sites. The work of adhesion is the work to part them, or twice the metal's surface energy if that is less. The contact angle follows from it by the Young–Dupré equation.", "method": "r²SCAN+rVV10 with PAW at 450 eV, in the DFT code. The learned potential PET-MAD searched for the face's reconstruction and the film's placing, and DFT relaxed the lowest that it found, with the ceramic's lower half held and the film's outer layers rigid. There is no dipole correction. Each material's crystal and surface energy, and an insulator's band edges, were calculated once beforehand, and aren't among this design's timed runs.", "check_against_measurements": {"summary": "The work of adhesion was compared with published wetting, mostly read at second hand (Harding 1970, Ogino 1973, Li 1992, Gladkikh 2015, and others). Nearly all is of liquid drops, whose works were divided by 0.78, the median ratio of the liquids' measured tensions to the calculated surface energies. On 46 pairs, changes were 0.73 J/m² off, against 0.84 for predicting none, but changes of substrate alone were no better than predicting none, and Fe, Co and Ni on silica came out about 1 J/m² too low. So the least change is supported only for a change of metal. A single contact angle, fitted to all pairs, does better, at 0.60. Pairs that reacted in the laboratory were left out, though some are allowed here, such as Ti on MgO. The angle was not scored, and the height and the barrier are unchecked. Three pairs that were found later, on Y₂O₃ and BaTiO₃, were missed by 0.4 to 0.6 J/m², and leave those figures nearly as they are. Only 16 of the listed crystals were compared, so the rest are unchecked, as are films of Sb, Bi and compounds.", "properties": {"work of adhesion": {"bar": "missed, with an error in a change of 0.73 J/m² where at most 0.45 was allowed, and 73% of signs right where 80% were needed", "least_change_taken_as_resolved": "0.8 J/m²"}}, "failed": {"a work of adhesion's change between two substrates": "an error in a change of 0.68 J/m², against a bar of 0.45 and 0.60 for predicting no change"}}, "known_limit": "The work to part is the strained film's, while the metal's surface energy is the unstrained one. The contact angle, the cap on the work of adhesion and any interface energy therefore mix the two, and may be biased where the strain changes the film's area by over 5%, as it does in this cell. The size of that bias wasn't calculated.", "warnings": ["This face's ending names its highest atoms, or an ionic crystal's highest cation, which needn't make up its whole outer plane.", "The film is perfectly ordered, and none of its elements is let gather at a face. Its contact angle is only formal."], "work_of_adhesion_J_per_m2": 1.22, "work_to_part_J_per_m2": 1.22, "work_to_part_before_sides_relax_J_per_m2": 1.64, "work_to_part_by_PET_MAD_J_per_m2": 0.97, "given_back_as_sides_relax_J_per_m2": {"film": 0.32, "ceramic": 0.1}, "contact_angle_degrees": 104, "metal_surface_energy_J_per_m2": 1.61, "ceramic_surface_energy_mean_of_both_faces_J_per_m2": 1.5, "first_layer_above_highest_ceramic_atom_angstrom": 2.57, "first_layer_to_nearest_ceramic_atom": {"Cu–O": {"least_angstrom": 3.66, "mean_angstrom": 3.77, "film_atoms": 6, "film_atoms_near_the_least": 6, "near_means_within_angstrom": 0.35}, "Cu–Hf": {"least_angstrom": 5.42, "mean_angstrom": 5.53, "film_atoms": 6, "film_atoms_near_the_least": 6, "near_means_within_angstrom": 0.35}, "Cu–Sr": {"least_angstrom": 3.01, "mean_angstrom": 3.27, "film_atoms": 6, "film_atoms_near_the_least": 4, "near_means_within_angstrom": 0.35}, "Zn–O": {"least_angstrom": 2.03, "mean_angstrom": 2.59, "film_atoms": 6, "film_atoms_near_the_least": 4, "near_means_within_angstrom": 0.35}, "Zn–Hf": {"least_angstrom": 4.07, "mean_angstrom": 4.47, "film_atoms": 6, "film_atoms_near_the_least": 4, "near_means_within_angstrom": 0.35}, "Zn–Sr": {"least_angstrom": 3.33, "mean_angstrom": 3.38, "film_atoms": 6, "film_atoms_near_the_least": 6, "near_means_within_angstrom": 0.35}}, "in_the_top_angstrom_of_a_cell_of_the_bare_face": "4 O and 4 Sr", "area_angstrom2": 66.4, "film_principal_strains": [-0.0098, -0.0645], "angle_as_laid_between_film_shortest_in_plane_bond_and_face_shortest_repeat_degrees": 33.7, "k_mesh": [3, 3, 1], "electron_barrier_with_HSE06_edges_eV": 2.48, "ceramic_HSE06_gap_on_its_mesh_eV": 5.88, "barrier_range_over_the_middle_atoms_eV": 0.3, "barrier_definition": "The bulk's HSE06 conduction edge, lined up on the electrostatic potential at the slab's middle atoms, less the slab's r²SCAN+rVV10 Fermi level. The range is the span of those atoms' line-ups. That span is between single sites of a thin, relaxed slab, and isn't the mean's error. In 173 test designs the innermost atoms alone moved the mean by at most about 0.25 eV.", "bulk_HSE06_and_r2SCAN_edges_seconds_on_16_CPUs": 79, "crystals": ["SrHfO₃ is indexed in Pnma, with a = 5.781 Å, b = 8.139 Å, c = 5.754 Å, as DFT relaxed it. It started from the Materials Project's entry mp-3378, which PET-MAD relaxed first.", "CuZn is indexed in Pm-3m, with a = 2.906 Å, as DFT relaxed it. It started from the Crystallography Open Database's entry 9008814, which PET-MAD relaxed first."], "structure_relaxed_by_PET_MAD": {"cell_angstrom": [[0.0, 8.139, 0.0], [-8.156, 0.0, 0.0], [0.0, 0.0, 30.788]], "elements": ["O", "O", "O", "O", "Hf", "Hf", "Hf", "Hf", "O", "O", "O", "O", "Sr", "Sr", "O", "O", "O", "O", "Sr", "Sr", "O", "O", "O", "O", "Hf", "Hf", "Hf", "Hf", "O", "O", "O", "O", "Sr", "Sr", "O", "O", "O", "O", "Sr", "Sr", "O", "O", "O", "O", "Hf", "Hf", "Hf", "Hf", "O", "O", "O", "O", "Sr", "Sr", "O", "O", "O", "O", "Sr", "Sr", "Zn", "Zn", "Zn", "Zn", "Zn", "Zn", "Cu", "Cu", "Cu", "Cu", "Cu", "Cu", "Zn", "Zn", "Zn", "Zn", "Zn", "Zn", "Cu", "Cu", "Cu", "Cu", "Cu", "Cu", "Zn", "Zn", "Zn", "Zn", "Zn", "Zn", "Cu", "Cu", "Cu", "Cu", "Cu", "Cu", "Zn", "Zn", "Zn", "Zn", "Zn", "Zn", "Cu", "Cu", "Cu", "Cu", "Cu", "Cu"], "positions_angstrom": [[-6.122, 2.038, 5.5], [-4.033, 4.129, 5.71], [-4.033, 8.087, 5.711], [-1.865, 6.107, 5.634], [-6.05, 0.064, 5.914], [-2.015, 8.111, 5.94], [-2.015, 4.103, 5.939], [-6.05, 4.012, 5.914], [-2.011, 2.037, 6.118], [-8.111, 0.047, 6.132], [-8.111, 4.029, 6.132], [-6.13, 6.108, 6.062], [-4.105, 6.106, 7.646], [-8.143, 6.106, 7.68], [-5.843, 3.756, 7.849], [-5.844, 0.319, 7.849], [-2.254, 7.852, 7.866], [-2.255, 4.36, 7.866], [-8.049, 2.038, 7.774], [-3.907, 2.037, 7.86], [-1.764, 2.035, 9.518], [-8.105, 4.385, 9.659], [-8.106, 7.824, 9.66], [-5.722, 6.105, 9.631], [-1.977, 0.008, 9.923], [-6.075, 0.005, 9.916], [-6.074, 4.066, 9.916], [-1.978, 4.063, 9.923], [-6.416, 2.035, 10.115], [-4.029, 0.302, 10.154], [-4.029, 3.768, 10.154], [-2.215, 6.104, 10.237], [-0.033, 6.105, 11.792], [-4.143, 6.104, 11.82], [-1.687, 3.798, 11.948], [-1.687, 0.269, 11.949], [-6.315, 7.855, 11.96], [-6.316, 4.354, 11.959], [-3.914, 2.034, 11.997], [-8.01, 2.036, 12.068], [-5.799, 2.035, 13.722], [-4.004, 4.383, 13.717], [-4.004, 7.824, 13.717], [-1.591, 6.104, 13.823], [-6.05, 8.116, 14.022], [-6.05, 4.092, 14.022], [-1.96, 0.002, 14.013], [-1.96, 4.066, 14.012], [-2.309, 2.035, 14.096], [-8.078, 0.312, 14.306], [-8.078, 3.756, 14.306], [-6.316, 6.105, 14.359], [-4.063, 6.104, 15.806], [-0.138, 6.102, 15.983], [-5.727, 3.824, 16.048], [-5.726, 0.248, 16.049], [-2.245, 7.92, 16.037], [-2.246, 4.286, 16.037], [-7.804, 2.034, 16.104], [-3.983, 2.035, 15.887], [-5.486, 8.162, 18.066], [-5.483, 12.186, 18.068], [-8.057, 8.138, 18.91], [-8.056, 12.21, 18.909], [-10.63, 8.105, 18.05], [-10.625, 12.242, 18.048], [-3.948, 10.166, 18.917], [-4.004, 6.1, 18.897], [-6.584, 10.172, 19.137], [-6.591, 6.103, 19.037], [-9.528, 10.172, 19.045], [-9.512, 6.102, 19.117], [-5.231, 10.17, 21.167], [-5.263, 6.099, 21.148], [-8.073, 10.169, 21.118], [-8.032, 6.101, 21.116], [-10.841, 10.172, 21.156], [-10.87, 6.1, 21.156], [-3.971, 8.132, 20.282], [-3.972, 12.206, 20.273], [-6.623, 8.144, 20.99], [-6.625, 12.192, 20.99], [-9.479, 8.124, 20.994], [-9.478, 12.214, 20.994], [-5.332, 8.175, 23.233], [-5.332, 12.244, 23.233], [-8.051, 8.175, 23.233], [-8.051, 12.244, 23.233], [-10.769, 8.175, 23.233], [-10.769, 12.244, 23.233], [-3.972, 10.21, 23.233], [-3.972, 6.14, 23.233], [-6.691, 10.21, 23.233], [-6.691, 6.14, 23.233], [-9.41, 10.21, 23.233], [-9.41, 6.14, 23.233], [-5.332, 10.21, 25.288], [-5.332, 6.14, 25.288], [-8.051, 10.21, 25.288], [-8.051, 6.14, 25.288], [-10.769, 10.21, 25.288], [-10.769, 6.14, 25.288], [-3.972, 8.175, 25.288], [-3.972, 12.244, 25.288], [-6.691, 8.175, 25.288], [-6.691, 12.244, 25.288], [-9.41, 8.175, 25.288], [-9.41, 12.244, 25.288]]}, "structure_relaxed_by_DFT": {"cell_angstrom": [[0.0, 8.139, 0.0], [-8.156, 0.0, 0.0], [0.0, 0.0, 30.788]], "elements": ["O", "O", "O", "O", "Hf", "Hf", "Hf", "Hf", "O", "O", "O", "O", "Sr", "Sr", "O", "O", "O", "O", "Sr", "Sr", "O", "O", "O", "O", "Hf", "Hf", "Hf", "Hf", "O", "O", "O", "O", "Sr", "Sr", "O", "O", "O", "O", "Sr", "Sr", "O", "O", "O", "O", "Hf", "Hf", "Hf", "Hf", "O", "O", "O", "O", "Sr", "Sr", "O", "O", "O", "O", "Sr", "Sr", "Zn", "Zn", "Zn", "Zn", "Zn", "Zn", "Cu", "Cu", "Cu", "Cu", "Cu", "Cu", "Zn", "Zn", "Zn", "Zn", "Zn", "Zn", "Cu", "Cu", "Cu", "Cu", "Cu", "Cu", "Zn", "Zn", "Zn", "Zn", "Zn", "Zn", "Cu", "Cu", "Cu", "Cu", "Cu", "Cu", "Zn", "Zn", "Zn", "Zn", "Zn", "Zn", "Cu", "Cu", "Cu", "Cu", "Cu", "Cu"], "positions_angstrom": [[-6.122, 2.038, 5.5], [-4.033, 4.129, 5.71], [-4.033, 8.087, 5.711], [-1.865, 6.107, 5.634], [-6.05, 0.064, 5.914], [-2.015, 8.111, 5.94], [-2.015, 4.103, 5.939], [-6.05, 4.012, 5.914], [-2.011, 2.037, 6.118], [-8.111, 0.047, 6.132], [-8.111, 4.029, 6.132], [-6.13, 6.108, 6.062], [-4.105, 6.106, 7.646], [-8.143, 6.106, 7.68], [-5.843, 3.756, 7.849], [-5.844, 0.319, 7.849], [-2.254, 7.852, 7.866], [-2.255, 4.36, 7.866], [-8.049, 2.038, 7.774], [-3.907, 2.037, 7.86], [-1.764, 2.035, 9.518], [-8.105, 4.385, 9.659], [-8.106, 7.824, 9.66], [-5.722, 6.105, 9.631], [-1.977, 0.008, 9.923], [-6.075, 0.005, 9.916], [-6.074, 4.066, 9.916], [-1.978, 4.063, 9.923], [-6.416, 2.035, 10.115], [-4.029, 0.302, 10.154], [-4.029, 3.768, 10.154], [-2.215, 6.104, 10.237], [-0.037, 6.105, 11.782], [-4.148, 6.105, 11.811], [-1.69, 3.798, 11.944], [-1.691, 0.274, 11.944], [-6.319, 7.852, 11.953], [-6.319, 4.359, 11.953], [-3.918, 2.035, 11.993], [-8.013, 2.035, 12.065], [-5.806, 2.035, 13.715], [-4.011, 4.387, 13.705], [-4.011, 7.822, 13.705], [-1.598, 6.105, 13.807], [-6.055, 8.117, 14.01], [-6.055, 4.093, 14.01], [-1.965, 0.003, 14.0], [-1.965, 4.067, 13.999], [-2.317, 2.035, 14.084], [-8.083, 0.318, 14.296], [-8.083, 3.752, 14.296], [-6.333, 6.105, 14.351], [-4.077, 6.105, 15.774], [-0.157, 6.105, 15.965], [-5.724, 3.818, 16.034], [-5.724, 0.254, 16.034], [-2.261, 7.915, 16.021], [-2.261, 4.295, 16.021], [-7.784, 2.035, 16.09], [-3.976, 2.036, 15.863], [-5.483, 8.164, 18.052], [-5.484, 12.188, 18.052], [-8.06, 8.142, 18.88], [-8.061, 12.21, 18.88], [-10.633, 8.103, 18.033], [-10.634, 12.249, 18.034], [-3.947, 10.181, 18.876], [-4.014, 6.11, 18.853], [-6.57, 10.176, 19.116], [-6.584, 6.106, 19.019], [-9.545, 10.176, 19.025], [-9.528, 6.106, 19.097], [-5.23, 10.184, 21.142], [-5.261, 6.115, 21.124], [-8.073, 10.185, 21.081], [-8.034, 6.115, 21.081], [-10.843, 10.184, 21.133], [-10.872, 6.114, 21.131], [-3.968, 8.145, 20.236], [-3.968, 12.22, 20.239], [-6.622, 8.159, 20.93], [-6.621, 12.21, 20.929], [-9.483, 8.139, 20.938], [-9.482, 12.229, 20.938], [-5.332, 8.169, 23.198], [-5.332, 12.239, 23.198], [-8.051, 8.169, 23.198], [-8.051, 12.239, 23.198], [-10.77, 8.169, 23.198], [-10.77, 12.239, 23.198], [-3.973, 10.204, 23.198], [-3.973, 6.134, 23.198], [-6.692, 10.204, 23.198], [-6.692, 6.134, 23.198], [-9.41, 10.204, 23.198], [-9.41, 6.134, 23.198], [-5.332, 10.204, 25.254], [-5.332, 6.134, 25.254], [-8.051, 10.204, 25.254], [-8.051, 6.134, 25.254], [-10.77, 10.204, 25.254], [-10.77, 6.134, 25.254], [-3.973, 8.169, 25.254], [-3.973, 12.239, 25.254], [-6.692, 8.169, 25.254], [-6.692, 12.239, 25.254], [-9.41, 8.169, 25.254], [-9.41, 12.239, 25.254]]}, "run_times": ["search of a film's placings with PET-MAD (108 atoms): 128 s on 16 vCPUs (AMD EPYC).", "r²SCAN+rVV10 relaxation of a slab, 5 runs (48 to 108 atoms): 41 to 415 s each on 16 vCPUs (AMD EPYC).", "r²SCAN+rVV10 levels of a slab (108 atoms): 104 s on 16 vCPUs (Intel Xeon)."]}